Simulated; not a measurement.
{"formula": "Ni4IrPd", "space_group": "P4/mmm", "property": "plasma frequency and Fermi velocity", "method": {"name": "r²SCAN", "program": "The DFT code and BoltzTraP2 26.3.1", "known_error": "In our tests on 28 metals, its plasma frequencies missed the measured ones by 13% in the median and were mostly too high, most of all in the magnets Fe and FeSn, at 1.7 and 2.6 times the measured."}, "notes": ["BoltzTraP2 interpolated the bands from 637 irreducible k-points. The sums over the Fermi surface are at 300 K, without spin–orbit coupling. The plasma frequency is Drude's, unscreened. All electrons are taken to have one mean free path λ, which isn't calculated. Correlations that make electrons heavier are left out.", "These are the figures of the magnetic order that is given, and can change much with that order.", "The remaining notes are on the crystal's structure and ground state.", "r²SCAN can give a metal moments that are too large, or that the real one lacks, and can choose the wrong order."], "values": {"plasma_frequency_eV": 5.75, "rms_fermi_velocity_1e5_m_per_s": 3.27, "resistivity_times_mean_free_path_1e-16_ohm_m2": 6.23, "lowest_plasma_frequency_eV": 4.7, "highest_plasma_frequency_eV": 6.21, "resistivity_times_mean_free_path_along_best_axis_1e-16_ohm_m2": 5.32, "resistivity_times_mean_free_path_along_worst_axis_1e-16_ohm_m2": 9.5, "spin_polarisation_of_current_percent": 20}, "structure": {"cell": {"a": 2.616, "c": 10.575}, "sites": [["Ni", "2g", 0, 0, 0.3249], ["Ni", "2h", 0.5, 0.5, 0.1711], ["Ir", "1a", 0, 0, 0], ["Pd", "1d", 0.5, 0.5, 0.5]], "relaxed_in": "r²SCAN", "starting_structure": "a calculated one from the Alexandria database"}, "ground_state": {"method": "r²SCAN", "program": "dft", "energy_above_hull_meV_per_atom": 69, "magnetic_order": "ferromagnetic"}, "notes_on_the_results": {"notes": ["The plasma frequency is 6.21 eV in the ab plane and 4.70 along c, with a root mean square of 5.75.", "The resistivity times λ is 5.32 × 10⁻¹⁶ Ω m² in the ab plane and 9.50 along c, with a harmonic mean of 6.23.", "The mean plasma frequency is 4.45 eV for the majority spin and 3.64 eV for the minority spin, which add in squares. In these sums the two spins have 0.30 and 1.13 states per eV and atom, with root-mean-square velocities of 5.57 and 2.32 × 10⁵ m/s. With one relaxation time, the current's spin polarisation is 20%, in favour of the majority spin."]}, "run_times": {"this_property": ["r²SCAN single point with band energies (6 atoms, 1,176 k-points, bands at 110 k-points, spin-polarised): 30 s on 4 vCPUs (AMD EPYC).", "r²SCAN single point with band energies, 5 runs (6 atoms, 1,176 k-points, spin-polarised): from 9 s (bands at 318 k-points) to 19 s (bands at 320 k-points) on 16 vCPUs (AMD EPYC), summing to 78 s.", "BoltzTraP2, band interpolation and Boltzmann transport, 3 runs (6 atoms): from 30 s (21 bands, 110 irreducible k-points) to 35 s (22 bands, 637 irreducible k-points) on 4 vCPUs (AMD EPYC), summing to 97 s.", "Together these used 29 vCPU-minutes."]}}